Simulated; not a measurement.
{"formula": "Li2GaBO4", "space_group": "I-4", "property": "orbital make-up of the electronic states", "method": {"name": "r²SCAN, with Löwdin's projections of the states", "program": "our DFT code", "known_error": "In our tests on 61 crystals, our DFT code and VASP agreed within 0.05 eV on a centre and 1 point on a share nine times in ten, but another choice of orbitals often changes a share by 10 to 60% of itself, and typically moves a centre by 0.1 eV, or by 0.3 for an early metal's d and 0.7 for a metal's p."}, "notes": ["Our DFT code projects the states on free atoms' orbitals, made orthogonal by Löwdin's method, and our own script averages over energy, so counts and shares are approximate.", "A shell's centre is the mean energy of the middle 80% of its filled states, over all its element's atoms, and its marks are the means around their 10% and 90% points. Its count includes its share of the bonds, so a formally empty shell has one too.", "What a shell has below the lowest energy that is counted, as in the 2s bands of N, O and F, is left out, so its count can be short.", "Energies are from the valence-band top, and states are counted down to −12 eV, or −17 for Ga 4s. A shell may have gaps between its marks, so its centre is a mean and needn't be a level. Weight in a distant band can pull a mark far out, and the centre too.", "The shares of the highest filled and the lowest empty state are means over any states that are degenerate with them. Those within 0.3 eV can differ, since a flatter band nearby can outweigh that state.", "The remaining notes are on the crystal's structure and ground state.", "The gap in r²SCAN is typically 20 to 30% too narrow, by our tests."], "caution": "Some of these results are doubtful; see the notes after them.", "values": {"filled_shells": {"Ga 4s": {"electrons_per_atom": 0.5, "centre_eV": -5.56, "lower_mark_eV": -6.9, "upper_mark_eV": -2.4}, "Ga 4p": {"electrons_per_atom": 0.8, "centre_eV": -3.4, "lower_mark_eV": -5.7, "upper_mark_eV": -1.1}, "B 2p": {"electrons_per_atom": 1.0, "centre_eV": -4.43, "lower_mark_eV": -5.8, "upper_mark_eV": -2.9}, "O 2p": {"electrons_per_atom": 5.0, "centre_eV": -2.2, "lower_mark_eV": -5.5, "upper_mark_eV": -0.3}}, "shares_within_0.3_eV_of_the_valence_band_top_percent": {"O 2p": 97, "Ga 4p": 1, "the rest": 3}, "shares_within_0.3_eV_of_the_conduction_band_bottom_percent": {"Ga 4s": 19, "O 2p": 13, "Ga 4p": 1, "the rest": 67}, "shares_of_the_highest_filled_state_percent": {"O 2p": 97, "the rest": 2}, "shares_of_the_lowest_empty_state_percent": {"Ga 4s": 19, "O 2p": 10, "the rest": 71}}, "structure": {"cell": {"a": 4.344, "c": 7.531}, "sites": [["Li", "2a", 0, 0, 0], ["Li", "2c", 0, 0.5, 0.25], ["Ga", "2b", 0, 0, 0.5], ["B", "2d", 0, 0.5, 0.75], ["O", "8g", 0.1929, 0.2912, 0.6391]], "relaxed_in": "r²SCAN", "starting_structure": "a calculated one from the Alexandria database"}, "ground_state": {"method": "r²SCAN", "program": "our DFT code", "energy_above_hull_meV_per_atom": 31, "magnetic_order": "none"}, "notes_on_the_results": {"notes": ["The rest of the states lies in shells that aren't named, such as most elements' outer s, or in no orbital, as between the atoms. At the conduction-band bottom it is so large that the named shells are a poor description. Most metals' empty p shells aren't projected on, so their neighbours' counts and shares take in part of that weight."]}, "run_times": {"this_property": ["Our DFT code, r²SCAN single point with density of states (8 atoms, 7×7×7 k-mesh, 15×15×15 k-mesh for the density of states): 5 s on 16 vCPUs (AMD EPYC)."]}}